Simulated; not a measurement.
{"formula": "C15H18O7", "space_group": "P2_1", "property": "refractive index and optical absorption", "method": {"name": "r²SCAN+rVV10 by independent particles, moved to HSE06's gap, without excitons, local fields, phonons or spin–orbit coupling", "program": "dft", "known_error": "In our tests on three crystals of molecules or rare-gas atoms the refractive index was 6 to 9% too high, partly because their relaxed cells are denser than the measured ones."}, "notes": ["Local fields, which are strong in a molecule or a molecular ion, would lower the index most along its bonds, and can halve the birefringence, though they hardly changed a carbonate's.", "The onsets rest on HSE06's gap, which is too narrow in such crystals, and leave out excitons, which lower a real edge and so take back much of that error, or reverse it. In our two tests, that gap lay 0.3 and 0.4 eV above the measured edge of absorption.", "Coordinates of k are in the reciprocal axes of the conventional cell.", "The remaining notes are on the crystal's structure and ground state.", "In a crystal of molecules, the gap in r²SCAN+rVV10 was typically 35 to 45% narrower than by G₀W₀ in our tests."], "structure": {"cell": {"a": 9.707, "b": 7.444, "c": 10.31, "beta": 107.59}, "sites": [["C", "2a", 0.0032, 0, 0.1703], ["C", "2a", 0.0358, 0.6533, 0.3441], ["C", "2a", 0.0793, 0.1446, 0.1582], ["C", "2a", 0.0817, 0.8293, 0.1598], ["C", "2a", 0.1443, 0.1848, 0.5473], ["C", "2a", 0.1529, 0.7493, 0.3037], ["C", "2a", 0.1944, 0.8924, 0.0924], ["C", "2a", 0.2191, 0.0928, 0.132], ["C", "2a", 0.2769, 0.6241, 0.3023], ["C", "2a", 0.2977, 0.7316, 0.7325], ["C", "2a", 0.3253, 0.7717, 0.1191], ["C", "2a", 0.3503, 0.1408, 0.2464], ["C", "2a", 0.3637, 0.2871, 0.0572], ["C", "2a", 0.4259, 0.8401, 0.7207], ["C", "2a", 0.4344, 0.2532, 0.203], ["H", "2a", 0.0116, 0.7262, 0.0986], ["H", "2a", 0.0533, 0.2829, 0.1738], ["H", "2a", 0.0985, 0.5016, 0.8065], ["H", "2a", 0.1198, 0.0513, 0.5035], ["H", "2a", 0.1414, 0.8949, -0.0176], ["H", "2a", 0.1665, 0.2787, 0.4754], ["H", "2a", 0.1979, 0.8569, 0.3762], ["H", "2a", 0.1967, 0.8002, 0.6809], ["H", "2a", 0.2352, 0.178, 0.6405], ["H", "2a", 0.2363, 0.5095, 0.2342], ["H", "2a", 0.2987, 0.5978, 0.689], ["H", "2a", 0.3055, 0.7147, 0.8396], ["H", "2a", 0.2955, 0.6502, 0.0566], ["H", "2a", 0.3677, 0.0911, 0.3488], ["H", "2a", 0.3779, 0.6606, 0.4922], ["H", "2a", 0.4141, 0.8365, 0.0931], ["H", "2a", 0.4236, 0.9746, 0.7636], ["H", "2a", 0.4987, 0.9251, 0.5722], ["O", "2a", 0.0086, 0.0048, 0.6957], ["O", "2a", 0.0195, 0.2567, 0.5782], ["O", "2a", 0.2388, 0.1916, 0.0172], ["O", "2a", 0.3474, 0.5553, 0.4311], ["O", "2a", 0.3805, 0.7204, 0.2587], ["O", "2a", 0.4002, 0.385, 0.9798], ["O", "2a", 0.4148, 0.856, 0.5795]], "relaxed_in": "r²SCAN+rVV10", "starting_structure": "a measured one from the Crystallography Open Database"}, "values": {"refractive_index_at_long_wavelengths": 1.63, "electronic_permittivity": 2.64, "refractive_index_at_589_nm": 1.65, "refractive_index_at_589_nm_by_polarisation": {"at 45° from c": 1.58, "along b": 1.67, "at 27° from a": 1.68}, "birefringence_at_long_wavelengths": 0.089, "birefringence_at_589_nm": 0.101, "abbe_number": 41, "onset_of_direct_absorption_at_1_per_μm_eV": 5.05, "onset_above_band_gap_eV": 0.01, "onset_of_direct_absorption_at_10_per_μm_eV": 5.08, "direct_absorption_at_589_nm_per_μm": 0, "efficiency_of_an_ideal_solar_cell_0.5_μm_thick_by_direct_absorption_percent": 0.0}, "ground_state": {"method": "r²SCAN+rVV10", "program": "dft", "energy_above_hull_meV_per_atom": 223, "magnetic_order": "none"}, "notes_on_the_results": {"notes": ["Every transition is moved up by 1.05 eV, which makes the least direct gap 5.05 eV, as in HSE06. That is also its band gap, to within 0.02 eV.", "The transition across r²SCAN+rVV10's least direct gap, at the zone-boundary point k = (0.5, 0, 0), is weak: its Kane energy 2|p|²/m is 0.02 eV, as a mean over polarisations. The first transition at that point whose mean Kane energy is 1 eV or more lies 0.64 eV higher. But absorption is strong just above that gap, so the transition across the least direct gap doesn't describe the edge.", "Some polarisation reaches 1 per μm at 5.05 eV, and at 6.10 eV all of them do, a spread of 1.05 eV. The first polarisation lies at 23° from a and the last at 35° from c, 85° apart. In between, the strongest absorption falls back to 1.7 per μm, at 5.95 eV.", "Up to 12 eV, the mean ε₂, smoothed by 0.1 eV, has 5 peaks, of which the lowest in energy and the most prominent are 0.76 at 5.2 eV, 1.7 at 5.7 eV, 1.5 at 6.4 eV and 1.3 at 8.0 eV.", "The remaining notes are on the crystal's structure and ground state.", "Its volume ends 5% smaller than in the measured structure from which it began. The calculation leaves out thermal and zero-point expansion."]}, "run_times": {"this_property": ["HSE06 single point with band energies (80 atoms, 8 k-points, bands at 5 k-points): 57 s on 32 vCPUs (Intel Xeon).", "r²SCAN+rVV10 single point with independent-particle optics (80 atoms, 24 k-points, 12-point k-mesh for the optics, 301 bands, k·p interpolation between the k-points): 78 s on 16 vCPUs (Intel Xeon).", "r²SCAN+rVV10 single point with independent-particle optics (80 atoms, 24 k-points, 1 k-point for the optics, 116 empty bands): 62 s on 16 vCPUs (Intel Xeon).", "Together these used 68 vCPU-minutes."]}}